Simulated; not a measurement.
{"material": "amorphous B₅₁Si₄₉ oxide", "nominal_atomic_percent": {"B": 18.58, "O": 63.57, "Si": 17.85}, "how_its_cells_were_made": "The learned potential PET-MAD-S 1.6 cooled 6 melts of about 97 atoms (starting temperature 4300 to 4500 K) at 120 K/ps, with its pressure corrected to DFT's, to 45% of their starting temperature, and then to 300 K in a few ps. VASP, in r²SCAN+rVV10 without spin, then relaxed each glass's atoms and volume at 0 K. Springs kept the hot anions from pairing. So fast a quench leaves more disorder than a real glass has, and the composition may really crystallise or unmix.", "caution": "Some of these results are doubtful; see the notes after them.", "cells": 6, "density": {"method": "The volume that VASP's r²SCAN+rVV10 gave after the learned potential's quench.", "known_error": "It was 4% from the measured density (root mean square) in 45 oxide glasses and dense films.", "g_per_cm3": 2.06}, "thermal_conductivity": {"method": "Calculated by the harmonic theory of Allen and Feldman, in r²SCAN+rVV10 without spin, by our plane-wave PAW DFT code. That relaxed each cell's atoms again at its volume, to 0.003 eV/Å, and found its force constants by perturbation theory, at 500 eV and Γ. They were interpolated to 4×4×4 wavevectors, with the long-ranged forces of the Born charges. A mode's diffusivity sums its couplings to the others by the heat flux, and we gave that sum's delta function a Gaussian's standard deviation of 1.7 to 1.9 meV, which is four spacings of the lower half of the modes. The modes have Bose–Einstein statistics, and the structure is frozen at every temperature. Anharmonicity, the long free paths of sound waves, any electrons' heat and a film's interfaces are left out.", "known_error": "It usually reads low, and it failed its check on films. For about 55 bulk oxide glasses at room temperature, it gave a median 0.8 of the measured value, and 0.65 to 1.1 for eight in ten. About a quarter of those were measured as diffusivities, which we multiplied by our own heat capacities. For 19 oxide and nitride films the median was 0.8 too, but that range was 0.5 to 1.6, and it predicted the changes between one laboratory's films no better than assuming none. In–Zn and In–Ga–Zn oxides read 0.45 to 0.75, and no oxide of Hf or Zr could be checked. Other temperatures are nearly unchecked, and the cold values can be much lower still, as Si₃N₄'s was at 100 K.", "numerical_tests": "In tests on three to fourteen oxide cells each, other k-points, a higher cutoff or HSE06 moved the value at 300 K by under 2%. Twice the atoms moved Al₂O₃'s by 2%, and SiO₂'s by −1 ± 8%. VASP's force constants, with our own sum, agreed within 3% in two cells.", "cautions": ["Some of these results are doubtful; see the notes after them."], "at_300_k_w_per_m_k": 0.675, "its_standard_error_over_the_cells": 0.007, "by_cell_at_300_k_w_per_m_k": {"1": 0.651, "2": 0.683, "3": 0.693, "4": 0.655, "5": 0.687, "6": 0.679}, "thermal_diffusivity_at_300_k_mm2_per_s": 0.41, "by_temperature_w_per_m_k": {"100 K": 0.336, "150 K": 0.458, "200 K": 0.549, "250 K": 0.619, "300 K": 0.675, "400 K": 0.758, "500 K": 0.816, "600 K": 0.857}, "notes_on_the_results": {"cautions": ["In cell 3, some interpolated modes away from Γ are imaginary, and are left out."]}}, "minimum_thermal_conductivity": {"method": "Cahill and Pohl's formula, for comparison, with the speeds of sound from Voigt's averages of VASP's r²SCAN+rVV10 elastic constants. For those a learned potential proposed how the ions follow a strain.", "known_error": "For about 75 oxides and nitrides, the value at 300 K was a median 1.0 times the measured one, and 0.7 to 1.6 for eight in ten. Such cells' Young's moduli average about a fifth under the measured ones, so the speeds are probably a tenth low.", "longitudinal_and_transverse_speeds_km_per_s": [4.75, 2.73], "at_300_k_w_per_m_k": 0.89, "at_high_temperature_w_per_m_k": 0.99}, "thermodynamics": {"method": "Our harmonic sums over the same r²SCAN+rVV10 modes of our DFT code, at constant volume.", "known_error": "They weren't checked against measurements. They leave out anharmonicity, expansion, the glass transition and the configurational entropy.", "heat_capacity_j_per_g_k": {"100 K": 0.301, "150 K": 0.451, "200 K": 0.582, "250 K": 0.697, "300 K": 0.797, "400 K": 0.957, "500 K": 1.07, "600 K": 1.16}, "vibrational_entropy_at_300_k_j_per_k_and_mole_of_atoms": 13.9, "zero_point_energy_mev_per_atom": 117.0}, "vibrations": {"method": "Our sums over the same harmonic r²SCAN+rVV10 modes and Allen–Feldman diffusivities of our DFT code, with the cells pooled. A participation ratio is 1 where all atoms share a mode's energy equally.", "known_error": "They weren't checked against measurements. In four cells of various glasses, VASP's wavenumbers agreed within about 5 cm⁻¹ (root mean square). So small a cell describes the lowest band poorly, and overstates a localised mode's participation ratio.", "columns": ["per cent of the modes", "their mean diffusivity in mm²/s", "per cent of the conductivity at 300 K", "their mean participation ratio at Γ", "per cent of the infrared intensity at Γ, by the Born charges of every cell"], "by_wavenumber_per_cm": {"0 to 100": [7.8, 0.65, 22.4, 0.43, 0.0], "100 to 200": [10.7, 0.524, 23.8, 0.41, 0.1], "200 to 300": [9.4, 0.465, 17.1, 0.41, 0.4], "300 to 400": [10.0, 0.391, 13.8, 0.43, 1.9], "400 to 500": [9.4, 0.308, 8.8, 0.4, 4.9], "500 to 600": [6.2, 0.235, 3.8, 0.33, 3.2], "600 to 700": [8.0, 0.229, 3.8, 0.23, 3.7], "700 to 800": [5.8, 0.298, 2.9, 0.31, 2.6], "800 to 900": [4.5, 0.183, 1.1, 0.24, 3.7], "900 to 1000": [4.8, 0.13, 0.6, 0.2, 6.2], "1000 to 1100": [5.2, 0.133, 0.5, 0.15, 16.4], "1100 to 1200": [5.0, 0.165, 0.5, 0.14, 11.8], "1200 to 1300": [2.8, 0.11, 0.1, 0.09, 11.3], "1300 to 1400": [5.4, 0.294, 0.4, 0.17, 22.2], "1400 to 1500": [4.1, 0.359, 0.3, 0.16, 9.8], "1500 to 1600": [0.7, 0.222, 0.0, 0.07, 1.2], "2000 to 2100": [0.2, 0.016, 0.0, 0.02, 0.6]}}, "dielectric_response": {"method": "Perturbation theory in r²SCAN+rVV10 by our DFT code, on a shifted 2×2×2 mesh, with the ions' part from the harmonic modes at Γ. One soft mode can dominate that part in a cell, so these are medians over every cell.", "known_error": "These weren't themselves checked against measurements. In 356 oxide cells both constants were a median 2% above those of a method in VASP, whose static constant erred by about 25% against measured oxides. That one was 1.6 to 1.8 times too high for five of nine films with much La or Zr, and only 0.4 to 0.6 of the four highest measured constants, those of Nb₂O₅, SrTa₂O₆, LaLuO₃ and a bismuth borate.", "electronic_dielectric_constant": 2.14, "static_dielectric_constant": 3.65, "mean_born_charges_e": {"B": 2.22, "O": -1.56, "Si": 3.24}}, "notes_on_the_results": {"caution": ["In these cells, as last relaxed in r²SCAN+rVV10 by our DFT code, boron has only two neighbours within 2 Å at 3 of 108 sites. The learned potential's fast quench often leaves such atoms, which a real glass needn't have. In r²SCAN+rVV10, cells with them typically have a harmonic mode at 1,800 to 2,100 cm⁻¹, which cells without them lack."]}, "run_times": ["r²SCAN+rVV10 relaxation, perturbation theory with a field and Allen–Feldman sums in our DFT code, 6 runs (96 to 99 atoms): 310 to 415 s each on 16 vCPUs (AMD EPYC)."]}